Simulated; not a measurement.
{"material": "amorphous Ge₂₅Te₇₅", "nominal_atomic_percent": {"Ge": 25.0, "Te": 75.0}, "how_its_cells_were_made": "A learned potential (a NEP) cooled 6 melts of about 100 atoms (starting temperature 1200 K) at 0.7 K/ps, under 0.3 GPa, and another, PET-MAD, annealed them. VASP, in r²SCAN+rVV10 without spin, then relaxed each glass's atoms and volume at 0 K. The melts were cooled under a load, which was chosen to bring six trial glasses near their measured densities. So fast a quench leaves more disorder than a real glass has, and the composition may really crystallise or unmix.", "cells": 6, "density": {"method": "The volume that VASP's r²SCAN+rVV10 gave after the learned potential's quench.", "known_error": "It was about 4% under the measured density in 32 chalcogenide glasses and films.", "g_per_cm3": 5.43}, "thermal_conductivity": {"method": "Calculated by the harmonic theory of Allen and Feldman, in r²SCAN+rVV10 without spin, by our plane-wave PAW DFT code. That relaxed each cell's atoms again at its volume, to 0.003 eV/Å, and found its force constants by perturbation theory, at 300 eV and Γ. They were interpolated to 4×4×4 wavevectors, with the long-ranged forces of the Born charges. Those forces are left out in cells 1, 2, 3 and 6, and the levels there are smeared by 0.05 eV. A mode's diffusivity sums its couplings to the others by the heat flux, and we gave that sum's delta function a Gaussian's standard deviation of 0.27 meV, which is four spacings of the lower half of the modes. The modes have Bose–Einstein statistics, and the structure is frozen at every temperature. Anharmonicity, the long free paths of sound waves, any electrons' heat and a film's interfaces are left out.", "known_error": "It usually reads low, and it failed its check on changes. For about 35 chalcogenide glasses and films at room temperature, it gave a median of about 0.75 of the measured value, and 0.6 to 1.15 for eight in ten. Most bulk selenides read about 0.7, as did Ge₂Sb₂Te₅, the best-measured film, while one laboratory's films and two Te-rich glasses mostly read high. It followed the changes among bulk Ge–Ga–Se glasses, but among like tellurides it did worse than assuming none. Other temperatures are unchecked, and many such glasses soften or crystallise below 600 K.", "numerical_tests": "In tests on about ten chalcogenide cells, another k-point moved the value at 300 K by up to 4%, and the recommended 500 eV by about 1% at most. Leaving out the Born charges' forces lowered it by 2 to 6%. VASP's force constants, with our own sum, gave 7% more in one cell. Twice the atoms moved GeSe₂'s by −1 ± 3%.", "at_300_k_w_per_m_k": 0.128, "its_standard_error_over_the_cells": 0.002, "by_cell_at_300_k_w_per_m_k": {"1": 0.137, "2": 0.123, "3": 0.121, "4": 0.129, "5": 0.131, "6": 0.124}, "thermal_diffusivity_at_300_k_mm2_per_s": 0.11, "by_temperature_w_per_m_k": {"100 K": 0.121, "150 K": 0.125, "200 K": 0.126, "250 K": 0.127, "300 K": 0.128, "400 K": 0.128, "500 K": 0.128, "600 K": 0.128}, "notes_on_the_results": {"cautions": ["Cell 1: Its response to a field was very uneven, or off by over 10% by the program's estimate, so it was run again without the field."]}}, "minimum_thermal_conductivity": {"method": "Cahill and Pohl's formula, for comparison, with the speeds of sound from Voigt's averages of VASP's r²SCAN+rVV10 elastic constants. For those a learned potential proposed how the ions follow a strain.", "known_error": "It reads high. For about 35 chalcogenides, the value at 300 K was a median 1.3 times the measured one, and 1.1 to 2.1 for eight in ten. Such cells' Young's moduli average about 14% under the measured ones, so the speeds are probably a little low.", "longitudinal_and_transverse_speeds_km_per_s": [2.21, 1.21], "at_300_k_w_per_m_k": 0.24, "at_high_temperature_w_per_m_k": 0.24}, "thermodynamics": {"method": "Our harmonic sums over the same r²SCAN+rVV10 modes of our DFT code, at constant volume.", "known_error": "They weren't checked against measurements. They leave out anharmonicity, expansion, the glass transition and the configurational entropy.", "heat_capacity_j_per_g_k": {"100 K": 0.176, "150 K": 0.197, "200 K": 0.206, "250 K": 0.21, "300 K": 0.213, "400 K": 0.216, "500 K": 0.217, "600 K": 0.218}, "vibrational_entropy_at_300_k_j_per_k_and_mole_of_atoms": 48.2, "zero_point_energy_mev_per_atom": 19.4}, "vibrations": {"method": "Our sums over the same harmonic r²SCAN+rVV10 modes and Allen–Feldman diffusivities of our DFT code, with the cells pooled. A participation ratio is 1 where all atoms share a mode's energy equally.", "known_error": "They weren't checked against measurements. In four cells of various glasses, VASP's wavenumbers agreed within about 5 cm⁻¹ (root mean square). So small a cell describes the lowest band poorly, and overstates a localised mode's participation ratio.", "columns": ["per cent of the modes", "their mean diffusivity in mm²/s", "per cent of the conductivity at 300 K", "their mean participation ratio at Γ", "per cent of the infrared intensity at Γ, by the Born charges of cells 4 and 5"], "by_wavenumber_per_cm": {"0 to 20": [3.3, 0.457, 14.1, 0.41, 1.0], "20 to 40": [12.2, 0.254, 28.8, 0.47, 4.0], "40 to 60": [16.1, 0.176, 26.2, 0.46, 8.4], "60 to 80": [16.6, 0.122, 18.7, 0.45, 10.6], "80 to 100": [9.7, 0.067, 6.0, 0.31, 8.8], "100 to 120": [5.4, 0.028, 1.4, 0.15, 7.8], "120 to 140": [7.3, 0.026, 1.7, 0.16, 10.5], "140 to 160": [6.2, 0.02, 1.1, 0.11, 13.4], "160 to 180": [6.0, 0.012, 0.7, 0.08, 6.3], "180 to 200": [4.3, 0.009, 0.3, 0.07, 9.4], "200 to 220": [6.2, 0.012, 0.7, 0.08, 10.9], "220 to 240": [5.4, 0.009, 0.4, 0.06, 6.8], "240 to 260": [1.1, 0.004, 0.0, 0.04, 1.9], "260 to 280": [0.2, 0.0, 0.0, 0.02, 0.1]}}, "run_times": ["r²SCAN+rVV10 relaxation, perturbation theory with a field and Allen–Feldman sums in our DFT code, 3 runs (100 atoms): 2,968 to 3,209 s each on 16 vCPUs (AMD EPYC).", "r²SCAN+rVV10 relaxation, perturbation theory and Allen–Feldman sums in our DFT code, 4 runs (100 atoms): 2,786 to 3,665 s each on 16 vCPUs (AMD EPYC)."]}